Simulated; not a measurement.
{"formula": "PtSe2", "space_group": "P-3m1", "property": "the optical frequencies, with the atoms that move in each", "method": {"name": "lattice dynamics at Γ, starting from the crystal as relaxed in HSEsol", "program": "our DFT code", "run_in": "HSEsol", "as_run": ["Our DFT code calculated the vibrations at Γ by perturbation theory in HSEsol, for the relaxed crystal."], "in_general": "The harmonic frequencies at the zone centre of the primitive cell are calculated in the ground state's own method and magnetic order, for a metal or an insulator. They leave out the longitudinal shift, anharmonicity and the rest of the zone, so they can't show that a crystal is stable. Against 15 or more crystals' measurements, r²SCAN's and HSE06's highest frequency was typically 2 or 3% off, more if soft. Our DFT code gives the force constants, or VASP the forces on displaced atoms, from which our own scripts take them. The scripts impose the crystal's symmetry and the acoustic sum rule, and find the modes."}, "notes": ["Our DFT code calculated the vibrations at Γ by perturbation theory in HSEsol, for the relaxed crystal."], "structure": {"cell": {"a": 3.694, "c": 5.378}, "sites": [["Pt", "1a", 0, 0, 0], ["Se", "2d", "1/3", "2/3", 0.238]], "relaxed_in": "HSEsol", "starting_structure": "a measured one from the Crystallography Open Database"}, "values": {"lowest_optical_vibration_at_Γ_in_cm⁻¹": 192, "highest_vibration_at_Γ_without_the_longitudinal_shift_in_cm⁻¹": 245}, "notes_on_the_results": {"notes": ["Optical vibrations at Γ in cm⁻¹, each with the element that has the largest share of its kinetic energy: 192 (×2, 100% Se), 213 (100% Se), 230 (×2, 55% Se), 245 (55% Se). In a polar crystal these are the transverse frequencies.", "Each element's frequency in cm⁻¹, if one of its atoms moved in every primitive cell, all in step, with the other atoms held, as a root mean square over sites and directions: Pt 157 and Se 188. That leaves out the forces between an atom and its own copies, the nearest 3.7 Å away, so an atom that moved alone could be far faster. The root mean square of all the frequencies at Γ, with the three acoustic ones as zero, is 178 cm⁻¹."]}, "run_times": {"this_calculation": ["Our DFT code, HSEsol DFPT Γ-point phonons with their ground state (3 atoms, 700 k-points): 2.6 min on 32 vCPUs (Intel Xeon)."]}}